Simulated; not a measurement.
{"formula": "Ca2Sb2O7", "space_group": "Imma", "property": "point defect", "of": {"defect": "interstitial Sb"}, "method": {"name": "r²SCAN supercell at one k-point, searched from several starting structures in PBEsol, corrected for its size, and set against HSE06's band edges", "program": "VASP 6.6.1, with our DFT code for the band edges and the permittivity, and pydefect 0.10.1 for the correction", "known_error": "This sort of defect wasn't checked systematically, but donors' levels deeper than 0.1 eV were 0.4 eV from measured ones on average, and anion vacancies' 0.6 eV; formation energies were 0.5 eV off for Schottky and Frenkel pairs, nearly all in halides, and a like calculation of neutral oxygen vacancies was 0.8 eV off."}, "notes": ["Charges from +5 to +1 were calculated, in a supercell of 88 atoms whose images lie 10.5 Å apart. There, at one mean-value k-point, away from Γ, VASP relaxed 19 defect structures with PBEsol, and then, with r²SCAN, the best at each charge that the defect held. A relaxation stops, often at its first step in the second functional, once it is predicted to gain under 4 meV more in the first or 8 meV in the second, and that gain is counted. One that runs out of steps may have up to 50 meV left. The size correction (after Kumagai and Oba) uses a static permittivity of 12 to 21 by axis.", "The remaining notes are on the crystal's structure and ground state.", "The gap in r²SCAN is typically 20 to 30% too narrow, by our tests."], "caution": "The crystal's structure or ground state is in some doubt; see the notes after the results.", "values": {"host_band_gap_eV": 3.78, "stable_charges": [5, 3, 2, 1, 0], "further_charges_may_be_stable": true, "transition_levels": [{"charges": "+5/+3", "above_valence_band_eV": 1.12, "below_conduction_band_eV": 2.67}, {"charges": "+3/+2", "above_valence_band_eV": 2.78, "below_conduction_band_eV": 1.0}, {"charges": "+2/+1", "above_valence_band_eV": 3.39, "below_conduction_band_eV": 0.39}, {"charges": "+1/0", "above_valence_band_eV": 3.76, "below_conduction_band_eV": 0.02, "kind": "shallow donor"}], "formation_energy_with_fermi_level_at_valence_band_top_eV": {"+5": -5.08, "+4": -3.72, "+3": -2.85, "+2": -0.07, "+1": 3.32, "0": 7.09}, "formation_energy_with_fermi_level_in_mid_gap_eV": 2.83, "growth_for_these_energies": {"favours_the_defect": "most", "chemical_potentials_from_elements_at_0_K_eV": {"Sb": 0.0}, "in_equilibrium_with": ["elemental Sb"]}, "opposite_growth": {"chemical_potentials_from_elements_at_0_K_eV": {"Sb": -3.79}, "in_equilibrium_with": ["O₂ gas at 1000 K and 1 bar", "solid CaO from the Materials Project"], "adds_to_formation_energy_eV": 3.79}, "unpaired_electrons": {"+5": 0, "+3": 0, "+2": 1, "+1": 0}, "capture_of_a_carrier": {"charge_before": 5, "captures": "electron", "zero_phonon_line_eV": 2.42, "relaxation_energy_eV": 1.22, "mean_phonon_energy_meV": 44, "huang_rhys_factor": 28.0, "classical_barrier_to_nonradiative_capture_eV": 0.3, "emission_peak_if_radiative_eV": 1.2, "emission_width_at_300_K_eV": 0.66}}, "structure": {"cell": {"a": 7.314, "b": 10.228, "c": 7.479}, "sites": [["Ca", "4a", 0, 0, 0], ["Ca", "4c", 0.25, 0.25, 0.25], ["Sb", "4b", 0, 0, 0.5], ["Sb", "4d", 0.25, 0.25, 0.75], ["O", "4e", 0, 0.25, 0.8472], ["O", "8h", 0, 0.0938, 0.2713], ["O", "16j", 0.2086, 0.1182, 0.5634]], "relaxed_in": "r²SCAN", "starting_structure": "a calculated one from the Materials Project"}, "ground_state": {"method": "r²SCAN", "program": "our DFT code", "energy_above_hull_meV_per_atom": 0, "magnetic_order": "none"}, "notes_on_the_results": {"notes": ["Aligned by the mean electrostatic potential, HSE06's valence-band top lies 0.84 eV below r²SCAN's, and its conduction-band bottom 0.29 eV above r²SCAN's, whose gap is 2.65 eV with the supercell's settings. These values leave out spin–orbit coupling, which hardly changes the ground state's gap. Unless it is said below, a deep level stays put while those edges move, so its depth changes by that edge's shift.", "The level (+5/+3) takes more than one electron at once (negative U), and there the charge +4 lies 0.24 eV higher. The level (+1/0) is shallow: no supercell had that charge, and a hydrogen-like model with a calculated band mass of 0.35 free-electron masses binds it by roughly 0.018 eV.", "At a charge of +3, it has 4 O at 1.97 to 2.39 Å, and one Ca atom has moved 2.3 Å away from it. At a charge of +2, with one unpaired electron and 51% of the atoms' spin on one Sb, it has 3 O at 2.09 to 2.55 Å, and one Ca atom has moved 1.9 Å away from it. At a charge of +1, it has 3 O at 1.93 to 2.08 Å, and one Ca atom has moved 2.1 Å away from it. At a charge of +5, it has 5 O at 1.88 to 2.11 Å, and one Ca atom has moved 2.5 Å away from it.", "At a charge of +5 the defect can capture an electron from the conduction-band bottom, which frees 2.42 eV. The atoms then move, by 5.1 amu^½ Å in mass-weighted distance, and give 1.22 eV to phonons, so the emission peaks at 1.20 eV. Of that relaxation, 0.31 eV is the correction for the cell's size, mostly for the ions' polarisation beyond it. The motion and its forces are only those within the cell. By the forces that set off that motion, the phonons' mean energy is 44 meV, and so the Huang–Rhys factor is 28. That makes the band 0.54 eV wide at half its height in the cold, and 0.66 eV at 300 K. The two states' parabolas cross 0.30 eV up, which is the classical barrier to capture without light. Any error in HSE06's gap passes into these energies. This capture is at the level (+5/+4), 1.36 eV above the valence-band top and 2.42 eV below the conduction-band bottom. That isn't among the levels above, since the state at a charge of +4 misses being stable by 0.24 eV where it comes nearest. In that state, with one unpaired electron and 75% of the atoms' spin on two O and one Sb, it has 5 O at 1.99 to 2.30 Å, and one Ca atom has moved 2.5 Å away from it. Stiff modes rule the phonons' mean energy, so the Huang–Rhys factor is a lower bound. In our tests in GaN, this method's emission peaks were 0.15 to 0.9 eV too low.", "No run was made at a charge of 0, so a deeper state there isn't ruled out. No run was made at a negative charge, since the search stops where PBEsol shows no level of the defect's own for more electrons, so such a state isn't ruled out. At a charge of +5 the correction for the cell's size is 4.2 eV. It takes the charge as a point, and hasn't been tested here at so high a charge, so what rests on that state is less sure than usual. No search was made for a distortion that traps its electron on the host's atoms, and one so light is taken to stay free.", "O₂ is taken as no richer than at 1000 K and 1 bar, and all else is at 0 K. With the Fermi level less than 1.02 eV above the valence-band top its energy is below zero, so it would form until it had pushed the Fermi level back.", "The size correction reaches 4.2 eV, so the energy at a charge of +5, +4 and +3 is less sure. Each charge's spin was chosen at a k-point that splits degenerate levels, and in PBEsol unless another came close there, so a higher one may be the true one. Only its likeliest places were calculated, so a lower one may have been missed. At a charge of +3, +1 and +5 it has pushed one Ca so far that it may have taken that atom's site, and left that atom as the interstitial. The two may then cost less apart. Only the nearest neighbours are listed, so longer bonds may be left out. HSE06 often makes so wide a gap too narrow, by a few tenths of an eV or, in the widest, by over 2 eV, so levels may lie further from one edge or both than is given, and one just inside the true gap may be missed. The edges' error also passes into the formation energies of charged states, and of those with a shallow or localised carrier.", "The remaining notes are on the crystal's structure and ground state.", "Only estimates put some other structures of this formula higher, so one may still be lower. They rest partly on a stored DFT result in our DFT code's r²SCAN+rVV10, shifted by a fit to the scale of our DFT code's r²SCAN, and partly on structures that a learned potential relaxed, and DFT didn't."]}, "run_times": {"this_property": ["Our DFT code, r²SCAN single point (22 atoms, 45 k-points): 6 s on 4 vCPUs (Intel Xeon 6975P-C).", "Our DFT code, HSE06 single point with band energies (22 atoms, 45 k-points, bands at 2 k-points): 1.9 min on 16 vCPUs (AMD EPYC).", "Our DFT code, r²SCAN single point with band energies (22 atoms, 4×4×4 k-mesh, bands at 4 k-points): 14 s on 4 vCPUs (Intel Xeon 6975P-C).", "Our DFT code, r²SCAN DFPT Γ-point phonons, permittivity and Born charges with their ground state (22 atoms, 45 k-points, further k-points of its own for the field's response): 55 s on 16 vCPUs (AMD EPYC).", "pydefect, finite-size charge corrections, 26 runs: 2 to 3 s each on 4 vCPUs (AMD EPYC), summing to 61 s.", "Its runs, timed or not, include those on the perfect crystal, and any on an element, but not those behind its hull of competing phases."]}}